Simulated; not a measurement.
{"series": "N in place of O in the middle of the oxide, for amorphous HfO₂ between electrodes, by the electrode", "what_changes": "the electrode", "about": "These values are gathered from the members' own records, and the series may have further members that aren't given here. A pair of members is compared in the methods that have both. The methods disagree on it if two put it in opposite orders, each by more than any stated margin, and it's otherwise too close to tell if one is within that margin. Signs are counted likewise. A percentage is null where the mean size is within the margin. Agreement between methods doesn't show that they're right.", "quantities": [{"quantity": "the formation energy at the electrode's Fermi level, with atoms from their elements, in eV", "methods_and_checks": ["Plane-wave PAW DFT, with waves that fade out about a cutoff of 510 eV and end at 561, a shifted 2×2×1 k-mesh and 0.2 eV of Gaussian smearing, extrapolated to none. The meta-GGA r²SCAN relaxed all the atoms, and so did the screened hybrid HSE06 for a defect that was put over 3.5 Å into the oxide. The other values, with the meta-GGA LAK's and the GGA PBEsol's, are single points on r²SCAN's structures. Each functional's last run had a search for lower electronic states, and a free spin unless a note says otherwise. A hybrid gives the oxide the widest gap of these, and is the least suited to the metal. Against 10 measured barriers for electrons, in stacks with stoichiometric interfaces, HSE06 was 1.34 eV off on average (42% of their size), mostly too low. That failed our check, as it did no better between like cases than predicting no change. Against 8 measured barriers for electrons, in stacks with oxidised interfaces, HSE06 was 0.80 eV off on average (25% of their size), mostly too low. That failed our check, as it did no better between like cases than predicting no change. A defect's shift of the barrier had the measured sign in 9 of 9 cases in HSE06, as a median over sites, though 7 of those medians were under 0.1 eV. No formation energy or size of a shift was checked. The members also differ in their sites' own bonding. Each stack has its own density, of 6 to 11 × 10¹³ defects per cm², and no energy is corrected to a lone defect."], "members": [{"member": "Pt(111), 8.9 Å from the electrode's outer plane at interface 1, in the amorphous HfO₂, where O173 had four Hf", "note": "Its charge state is −1 in HSE06, LAK and r²SCAN. In HSE06 the bonding also changed over 5 Å from the defect (Pt12–O203, O78–Hf200, Hf85–O94 and O94–Hf151), which is particular to this model, and the bands' shifts include that dipole. Atoms there moved by up to 0.7 Å, so in another cell the energy could differ by half an eV or more. With a free spin HSE06 makes a false magnet of this electrode (0.46 μB on its average atom), which its values here include. With a free spin LAK makes a false magnet of this electrode (0.43 μB on its average atom), which its values here include. In HSE06 the spins of far atoms differ from the clean stack's, which adds noise to that energy. ", "HSE06": 4.66, "LAK": 4.79, "r²SCAN": 4.63}, {"member": "Ru(0001), 9.3 Å from the electrode's outer plane at interface 1, in the amorphous HfO₂, where O199 had three Hf", "note": "Its charge state is −1 in HSE06, LAK and r²SCAN. In HSE06 and r²SCAN the bonding also changed over 5 Å from the defect (Ru64–O114), which is particular to this model, and the bands' shifts include that dipole. With a free spin HSE06 makes a false magnet of this electrode (0.26 μB on its average atom), which its values here include. In HSE06 and LAK the spins of far atoms differ from the clean stack's, which adds noise to that energy. ", "HSE06": 4.14, "LAK": 4.33, "r²SCAN": 4.18}, {"member": "TaN(001) with 4.8 more O per nm², 9.0 Å from the electrode's outer plane at interface 1, in the amorphous HfO₂, where O226 had three Hf", "note": "Its charge state is −1 in HSE06, LAK and r²SCAN. ", "HSE06": 3.6, "LAK": 3.57, "r²SCAN": 3.52}, {"member": "TaN(001), 8.2 Å from the electrode's outer plane at interface 1, in the amorphous HfO₂, where O146 had three Hf", "note": "In HSE06 the spins of far atoms differ from the clean stack's, which adds noise to that energy. ", "HSE06": 3.08, "LAK": 3.09, "r²SCAN": 3.08}, {"member": "TiN(001) with 5.2 more O per nm², 9.5 Å from the electrode's outer plane at interface 1, in the amorphous HfO₂, where O158 had four Hf", "note": "Its charge state is −1 in HSE06, LAK and r²SCAN. In HSE06 and r²SCAN the bonding also changed over 5 Å from the defect (O152–Hf256), which is particular to this model, and the bands' shifts include that dipole. In r²SCAN this glass's bands lie about 0.3 eV higher in its middle than near its faces, which a charged defect feels, and which the given edges average out. ", "HSE06": 4.42, "LAK": 4.5, "r²SCAN": 4.45}, {"member": "TiN(001), 8.6 Å from the electrode's outer plane at interface 1, in the amorphous HfO₂, where O250 had three Hf", "note": "Its charge state is −1 in HSE06, LAK and r²SCAN. ", "HSE06": 3.1, "LAK": 3.09, "r²SCAN": 3.1}, {"member": "Ti₃AlC(001), 8.8 Å from the electrode's outer plane at interface 1, in the amorphous HfO₂, where O226 had three Hf", "note": "Its charge state is −1 in HSE06, LAK and r²SCAN. In r²SCAN the bonding also changed over 5 Å from the defect (Hf130–O248), which is particular to this model, and the bands' shifts include that dipole. In r²SCAN the oxide's inner atoms hold a little charge at the Fermi level, in the tails of the electrode's states or in states of their own. With a free spin HSE06 makes a false magnet of this electrode (0.10 μB on its average atom), so its values here have no spin.", "HSE06": 3.13, "LAK": 2.96, "r²SCAN": 3.05}, {"member": "W(110) with 6.2 more O per nm², 9.4 Å from the electrode's outer plane at interface 1, in the amorphous HfO₂, where O161 had four Hf", "note": "Its charge state is −1 in HSE06, LAK and r²SCAN. In HSE06 the bonding also changed over 5 Å from the defect (Hf122–O142), which is particular to this model, and the bands' shifts include that dipole. ", "HSE06": 2.75, "LAK": 2.69, "r²SCAN": 2.69}], "agreement": {"margin": 0.05, "all methods": {"on_each_member's_sign": {"agree": 8, "disagree": 0}, "on_each_pair's_order": {"agree": 25, "disagree": 0, "too_close_to_tell": 3}}, "LAK against HSE06": {"on_each_member's_sign": {"agree": 8, "disagree": 0}, "on_each_pair's_order": {"agree": 25, "disagree": 0, "too_close_to_tell": 3}, "mean_difference": 0.0175, "mean_absolute_difference_as_percent_of_the_mean_size": 2.4, "mean_absolute_difference_in_changes_between_members_as_percent_of_their_mean_size": 16.1}, "r²SCAN against HSE06": {"on_each_member's_sign": {"agree": 8, "disagree": 0}, "on_each_pair's_order": {"agree": 25, "disagree": 0, "too_close_to_tell": 3}, "mean_difference": -0.0225, "mean_absolute_difference_as_percent_of_the_mean_size": 1.1, "mean_absolute_difference_in_changes_between_members_as_percent_of_their_mean_size": 6.8}}}]}